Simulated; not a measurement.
{"formula": "Fe5Ge", "space_group": "P-3m1", "property": "relaxed structure and formation energy", "method": {"name": "r²SCAN", "program": "dft", "known_error": "On magnetic metals in our tests, it missed measured formation enthalpies by 0.08 eV per atom and volumes by 2% on average. Its competing phases and elements may have used one too. Put on one zero, their energies agreed within 0.13 meV per atom in nine of ten, but about one magnetic run in fifty ended in another state."}, "notes": ["A learned potential took the relaxation's first steps, and DFT finished it. No distortion of lower symmetry was looked for, except any that an order of spins or orbitals brings, so the crystal may be unstable against one.", "The hull is built from a list of measured and predicted phases of these elements, in the same method. Most of those were relaxed by a learned potential and then loosely by DFT, which in a few left the potential's cell as it was.", "In our tests the cohesive energies of 22 transition metals missed by 0.4 eV per atom on average, and a compound carries its elements' errors in proportion.", "The states at the Fermi level are averaged over about 0.1 eV.", "A label such as Fe1 counts that element's sites, in the structure's order.", "The formation energy is relative to ferromagnetic bcc Fe and diamond Ge.", "Our list of phases has no other structure of this formula, so none was compared.", "r²SCAN puts the magnetic metals Cr, Fe and Co too low in energy beside many of their compounds, so one that has been made can seem unstable, most of all where that element is among its competing phases. In our tests, the formation energies of CoSb, Co₂P, Zr₂Co, HfCo₂, FeGe, FeSi and Cr₃Si lay about 0.1 to 0.2 eV per atom above measured ones, but those of Pt's alloys with Cr or Fe (CrPt₃, FePt, FePt₃ and Fe₃Pt) lay about as far below.", "r²SCAN can give a metal moments that are too large, or that the real one lacks, and can choose the wrong order."], "structure": {"cell": {"a": 4.07, "c": 5.004}, "sites": [["Fe", "1a", 0, 0, 0], ["Fe", "2d", "1/3", "2/3", 0.1737], ["Fe", "2d", "1/3", "2/3", 0.682], ["Ge", "1b", 0, 0, 0.5]], "relaxed_in": "r²SCAN", "before_relaxation": {"source": "a calculated one from the Open Quantum Materials Database", "space_group": "P-3m1", "cell": {"a": 4.041, "c": 4.969}, "sites": [["Fe", "1a", 0, 0, 0], ["Fe", "2d", "1/3", "2/3", 0.1679], ["Fe", "2d", "1/3", "2/3", 0.6761], ["Ge", "1b", 0, 0, 0.5]]}}, "values": {"formation_energy_eV_per_atom": -0.054, "energy_above_hull_meV_per_atom": 7, "cohesive_energy_eV_per_atom": 4.59, "band_gap_eV": 0.0, "states_at_fermi_level_per_eV_per_atom": 0.59, "unenhanced_sommerfeld_coefficient_mJ_per_K2_per_mol_of_atoms": 1.39, "density_g_per_cm3": 8.14, "volume_Å3_per_atom": 11.97, "magnetic_order": "ferromagnetic", "kind_of_order_is_decided_in_this_method": true, "net_moment_μB_per_formula_unit": 12.87, "dimensions_of_bonding": 3, "is_polar": false, "nearest_neighbours_Å": {"Fe–Fe": 2.46, "Fe–Ge": 2.5}, "neighbours": {"Fe1": "2 Ge at 2.50 Å and 12 Fe (6 at 2.51 and 6 at 2.84 Å)", "Fe2": "11 Fe (8 at 2.46 to 2.54 and 3 at 2.92 Å) and 3 Ge at 2.86 Å", "Fe3": "8 Fe (4 at 2.46, 1 at 2.54 and 3 at 2.84 Å) and 3 Ge at 2.52 Å", "Ge": "14 Fe (2 at 2.50, 6 at 2.52 and 6 at 2.86 Å)"}, "lowest_mixture_of_other_formulas": [{"formula": "Fe9Ge", "space_group": "C2/m", "share_of_atoms": 0.556, "formation_energy_eV_per_atom": -0.05, "structure_is_by_analogy": true}, {"formula": "Fe3Ge", "space_group": "Pm-3m", "share_of_atoms": 0.444, "formation_energy_eV_per_atom": -0.075, "structure_is_from": "the Materials Project"}], "energy_above_that_mixture_meV_per_atom": 7}, "notes_on_the_results": {"notes": ["The relaxed crystal is itself among the listed phases, one from OQMD."]}, "run_times": {"relaxation_and_ground_state": ["The learned potential PET-OMat, first guess at the structure, which DFT may not use (6 atoms): 11 s on 4 vCPUs (AMD EPYC).", "r²SCAN single point, 13 runs: from 6 s (6 atoms, 144 k-points, spin-polarised) to 20 s (6 atoms, 1,152 k-points, spin-polarised) on 4 vCPUs (AMD EPYC), summing to 3.0 min.", "r²SCAN single point, 10 runs (spin-polarised): from 9 s (12 atoms, 432 k-points, light settings) to 22 s (24 atoms, 288 k-points, light settings) on 16 vCPUs (AMD EPYC), summing to 1.8 min.", "r²SCAN relaxation, 4 runs (spin-polarised): from 9 s (6 atoms, 486 k-points, 8 steps) to 11 s (6 atoms, 1,152 k-points, 6 steps) on 16 vCPUs (AMD EPYC), summing to 39 s.", "r²SCAN single point, 2 runs (6 atoms, 800 k-points, spin-polarised, light settings): 35 to 65 s each on 4 vCPUs (AMD EPYC).", "r²SCAN single point with band energies (6 atoms, 1,152 k-points, bands at 359 k-points, spin-polarised): 11 s on 16 vCPUs (AMD EPYC).", "Together these used 62 vCPU-minutes."]}}